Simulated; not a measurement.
{"property": "core-level binding energies and their shifts (XPS)", "surface": "bare amorphous Al₂O₃", "species": "HCl (hydrogen chloride), after a reaction on the surface. It is split into Cl (bonded to the surface's Al) and H (bonded to the surface's O). Within the adsorbate 1 Cl–H bond opened.", "structure_from": "r²SCAN+rVV10 in our DFT code relaxed it, after a search with a learned potential. That search was for the whole adsorbate and met this product on the way, so other products may lie lower, and the barrier to it wasn't calculated. In that functional it lies at -2.39 eV from the clean slab and the free adsorbate.", "series": ["Core levels of the products of the adsorption of the hydrides of Si, P, S and Cl on bare amorphous Al₂O₃, changing the element", "Core levels of the products of the adsorption of the hydrogen halides on bare amorphous Al₂O₃, changing the halogen", "Core levels of the products of the adsorption of HCl on bare Al₂O₃, changing its form and face", "Core levels of the products of the adsorption of HCl on amorphous Al₂O₃, changing how the surface is ended"], "slab": "The slab was cut from a glass that the learned potential PET-MAD-S 1.6 quenched from the melt, and that r²SCAN+rVV10 relaxed to zero stress. Its lower part is held, and carries three split water molecules. That potential placed the water, and annealed the slab, and r²SCAN+rVV10 then chose among several forms. Here its cell has 36 Al, 57 O, 7 H and Cl in all, on 1.11 nm², which makes 0.90 of the added species per nm². This is one patch of 1.1 nm² of one glass, whose sites differ from each other and from other patches'.", "definition": "A binding energy is the energy that takes one electron out of that atom's core shell, with the other electrons relaxed and the nuclei held, as in the main line of an X-ray photoelectron spectrum (XPS). It counts from the clean face's vacuum level, with the substrate's own lines held where they are on the clean face, as spectra are aligned in practice. A measured spectrum counts from the sample's Fermi level, and so lies several eV lower, so it's the distances between the lines here, the substrate's included, that compare with one. A shift is this line less the other, so that a positive one is a higher binding energy. Its initial-state part is the change in the depth of the shell's Kohn–Sham level without a hole, and its final-state part is the rest, which is negative where the hole is better screened. Satellites, multiplets and vibrations are left out.", "method": "Plane-wave PAW DFT in VASP 6.6.1, in r²SCAN, HSE06 and PBEsol, all on that one structure, with a cutoff of 450 eV, real-space projectors, Gaussian smearing of 0.05 eV, the Γ point, and the Coulomb kernel cut off across the vacuum. The PAW files are Al_GW, O, H and Cl_GW. Each energy is the difference of two self-consistent total energies, with and without the hole (ΔSCF). The hole is spherical and has no spin, and the rest of the core is frozen. The runs have no spin. The electron leaves the slab. Our own classical correction turns the thin slab, with a hole in every cell, into a thick solid with one hole. It treats the hole as a charge in a layered dielectric (after Komsa and Pasquarello, Phys. Rev. Lett. 110, 095505, 2013), whose permittivity is the slab's own answer to a field in r²SCAN. With a hole the bands' fillings are held, with few or no empty bands, so VASP's warnings of too few bands and of their order are expected. The energy is minimised until a step gains under 3 meV, or for at most 16 steps (twice, if those still gain over 30), in PBEsol from the ground state's orbitals, and then in each other functional from the last one's. That aims at the state which grows out of the ground state, though where the hole pulls an empty level down, electrons can drift into it. Charges are Bader's, from critic2, and count the hole's own. They're only a rough guide to a shift, since a hole makes its atom's basin swell, and the border between two atoms of one element moves easily. So a species' gain of Bader electrons overstates what the hole draws from the slab, most of all where its atom is bonded to the surface. A bond here is a distance within about 0.4 Å of the sum of two covalent radii.", "scale": "The calculation gives only differences, so each functional is made to match one measured line of each element, which no shift depends on: Cl 2p3/2 at 207.39 eV in HCl gas (as given by Beach, 1985); Al 2p3/2 at 72.7 eV from the Fermi level in aluminium (as given by Preobrajenski et al., 2021), with HSE06 made to match r²SCAN on AlCl3 gas instead; O 1s at 539.9 eV in H2O gas (as given by Ozaki et al., 2016). ", "known_errors": "Our lab check was on OH, water and small molecules on oxides, half of them on TiO₂. r²SCAN missed 14 measured shifts between two lines of one element in one sample by 0.30 eV on average, or 11% of their mean size (HSE06 by 0.31 eV and PBEsol by 0.29 eV), and by 1.1 at most, and had the right sign in 14 of the 14 of 0.2 eV or more. It missed 4 distances between lines of unlike elements by 0.34 eV on average, or 0.16% (HSE06 by 0.26 eV and PBEsol by 0.53 eV), and by 0.5 at most. That met our own marks. It had no case like this one, with such a species on this sort of substrate, so these values' errors may be larger. The scale of Al is set in a metallic crystal, and carries over to other materials less well. On such scales r²SCAN's binding energies of gases were off from measurements by -0.1 to +0.1 eV for Sn, -1.2 to -0.3 eV for Ti, -1.1 to -0.3 eV for Cr, +0.3 to +0.4 eV for Fe and +0.2 to +0.9 eV for Co (at most 0.3%), and no other element was tested. A distance between such a line and another element's has that error too, and shifts between like compounds should be surer. On the molecules by which we chose the PAW files, r²SCAN's shifts differed on average from those of all-electron PySCF, whose whole core relaxes, by 0.09 eV for Cl (3%; 7 molecules; 0.03 eV in the final-state part alone), 0.15 eV for Al (6%; 6 molecules; 0.09 eV in the final-state part alone) and 0.03 eV for O (2%; 8 molecules; 0.05 eV in the final-state part alone). In tests on a few insulators and semiconductors, a line moved by 0.03 eV on average and 0.16 at most with the holes twice as far apart, at the same coverage (21 holes, in PBEsol); by 0.03 eV on average and 0.10 at most with a thicker slab (9 holes, in PBEsol); by 0.01 eV on average and 0.08 at most with a finer k-mesh (15 holes, in PBEsol); by 0.03 eV on average and 0.13 at most with a cutoff of 600 eV and exact projectors (9 holes, in r²SCAN). Between our thin slabs of one compound, the distance of the substrate's own lines from each other varies by up to about 0.4 eV (0.7 in SrTiO₃). No shift of a surface species from a free molecule was checked against measurements, and such a one also has the error of the face's vacuum level. The lines are for this coverage, and include the field of the species in the other cells. In three PBEsol tests outside metals, a quarter of the coverage moved a line by 0.14 to 0.37 eV, or 14 to 27% of the species' change to the vacuum level. A line also depends on its structure: bonds 0.02 Å shorter moved one molecule's Hf 4f by 0.22 eV.", "substrate": {"about": "Its own lines are of a hole on one atom near the clean slab's middle, which is only 4 Å under its outermost atoms, moved by their initial-state shifts to the mean of that element's atoms there.", "binding_energy_eV": {"Al 2p3/2": {"r²SCAN": 80.01, "HSE06": 79.96, "PBEsol": 79.77}, "O 1s": {"r²SCAN": 536.87, "HSE06": 536.83, "PBEsol": 536.89}}, "standard_deviation_of_those_atoms'_levels_in_r²SCAN_eV": {"Al": 0.31, "O": 0.49}, "electronic_permittivity_in_the_slab's_middle_in_r²SCAN": 2.8, "change_of_the_vacuum_level_from_the_clean_face's_in_r²SCAN_eV": 0.19}, "lines": [{"line": "Cl 2p3/2", "atom": "Cl1", "which_is": "Cl, bonded to Al of the surface", "atoms_like_it_with_itself": 1, "bond_lengths_ang": {"surface Al": [2.12]}, "height_over_the_clean_face's_outermost_heavy_atom_ang": 1.9, "binding_energy_eV": {"r²SCAN": 204.39, "HSE06": 204.38, "PBEsol": 204.4}, "shifts": [{"from": "free HCl's Cl bonded to H", "eV": {"r²SCAN": -3.0, "HSE06": -3.01, "PBEsol": -2.99}, "initial-state_part_in_r²SCAN_eV": -1.3, "final-state_part_in_r²SCAN_eV": -1.7}], "in_r²SCAN": {"bader_charge_without_and_with_the_hole_e": [-0.82, 0.04], "species'_gain_of_bader_electrons_with_the_hole": 0.14, "correction_for_the_hole's_images_already_included_eV": 3.06}}, {"line": "Al 2p3/2", "atom": "Al2", "which_is": "surface Al bonded to 3 O, and to Cl of the species", "atoms_like_it_with_itself": 1, "bond_lengths_ang": {"O": [1.71, 1.79, 1.83], "species Cl": [2.12]}, "height_over_the_clean_face's_outermost_heavy_atom_ang": -0.1, "binding_energy_eV": {"r²SCAN": 79.94, "HSE06": 79.9, "PBEsol": 79.74}, "shifts": [{"from": "the substrate's own line", "eV": {"r²SCAN": -0.08, "HSE06": -0.07, "PBEsol": -0.03}, "initial-state_part_in_r²SCAN_eV": -0.35, "final-state_part_in_r²SCAN_eV": 0.27}], "in_r²SCAN": {"bader_charge_without_and_with_the_hole_e": [2.46, 2.87], "correction_for_the_hole's_images_already_included_eV": 2.82}}, {"line": "O 1s", "atom": "O3", "which_is": "surface O bonded to H and 2 Al", "atoms_like_it_with_itself": 1, "bond_lengths_ang": {"H": [0.96], "Al": [1.83, 1.9]}, "height_over_the_clean_face's_outermost_heavy_atom_ang": 0.0, "binding_energy_eV": {"r²SCAN": 539.03, "HSE06": 538.99, "PBEsol": 538.98}, "shifts": [{"from": "the substrate's own line", "eV": {"r²SCAN": 2.16, "HSE06": 2.16, "PBEsol": 2.09}, "initial-state_part_in_r²SCAN_eV": 1.25, "final-state_part_in_r²SCAN_eV": 0.91}], "in_r²SCAN": {"bader_charge_without_and_with_the_hole_e": [-1.51, -0.88], "correction_for_the_hole's_images_already_included_eV": 2.79}}], "agreement_of_the_functionals": {"shifts_whose_sign_they_agree_on": 2, "shifts_whose_sign_they_disagree_on": 0, "other_shifts_within_0.1_eV_of_zero_in_one_or_more": 1, "their_mean_span": "0.05 eV, or 3% of the shifts' mean size"}, "clean_face's_top_atoms'_binding_energies_in_r²SCAN_eV": ["O bonded to 3 Al, 0.7 Å deep: 536.45", "O bonded to 3 Al, 1.3 Å deep: 537.56", "Al bonded to 4 O, 1.8 Å deep: 80.06", "O bonded to 2 Al, 1.2 Å deep: 535.84", "O bonded to 2 Al, 0.9 Å deep: 536.95", "Al bonded to 5 O, 0.9 Å deep: 79.80", "Al bonded to 5 O, 2.2 Å deep: 80.39", "Al bonded to 3 O, 0.5 Å deep: 79.98"], "structure": {"about": "In Å, with z along the outward normal. The atoms with lines are numbered, and the rest of the species and the slab's nearest atoms follow.", "cell_ang": [[10.363, 0.0, 0.0], [-0.074, 10.699, 0.0], [0.0, 0.0, 22.0]], "atoms": ["Cl1 0.00 0.00 0.00", "Al2 -0.70 0.48 -1.94", "O3 -2.53 0.45 -1.89", "H -2.94 1.15 -1.38", "O 0.07 1.82 -2.67", "O -0.26 -0.79 -3.12", "Al -3.66 -0.68 -2.92", "O -2.64 -2.08 -2.54", "O -4.86 0.73 -3.09", "O -2.80 -0.50 -4.47", "Al 1.41 -0.95 -3.56", "Al 1.67 2.05 -3.25", "Al -1.42 -1.70 -4.08", "O -2.79 2.71 -4.17", "Al -4.43 2.00 -4.16", "O 2.54 0.40 -3.07"]}, "run_times": ["the ground state of a slab in VASP, in PBEsol and then r²SCAN and then HSE06, with its answer to a field (101 atoms): 567 s on 16 vCPUs (AMD EPYC).", "a core hole of a slab in VASP, in PBEsol and then r²SCAN and then HSE06, 3 runs (101 atoms): 312 to 366 s each on 16 vCPUs (AMD EPYC, Intel Xeon)."]}